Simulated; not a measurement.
{"title": "Selective deposition: binding and first reactions of SiH₂Cl₂ [dichlorosilane] on Si₀.₅Ge₀.₅(100)-(2×1), with one Cl on each dimer atom", "notation": "A star marks what is bound to the surface.", "series": [{"series": "Selective deposition: SiH₂Cl₂ [dichlorosilane] on each surface", "what_changes": "the surface"}, {"series": "Selective deposition: each precursor on Si₀.₅Ge₀.₅(100)-(2×1), with one Cl on each dimer atom", "what_changes": "the precursor"}], "method": {"slab": "The slab was cut from the bulk crystal, with 7 atomic layers and an H-capped back. The lowest 2 layers and their H are held. For this record DFT relaxed all but the 32 held atoms of the slab's 80 (Ge₂₈Si₂₈H₁₆Cl₈), in a periodic cell of 11.07 by 11.07 Å at 90° (1.22 nm²) that is 30 Å high.", "dft": "Plane-wave PAW DFT, with a cutoff of 510 eV (around which the plane waves fade out), a 2×2 mesh of k-points shifted from Γ by 0.5 and 0.5 of a step, Gaussian smearing of 0.01 eV and a dipole correction. Each gas is one molecule in a box, at the same cutoff. Structures were converged on r²SCAN+rVV10's own forces, to 0.03 eV/Å unless a doubt says otherwise, by our optimiser, in which a learned potential only chooses the next point. Each energy is then a single point with a search for lower electronic states, magnetic ones included. The values in HSE06-D3(BJ), optB88-vdW, rev-vdW-DF2 and ωB97M-V are such single points on r²SCAN+rVV10's structures, and not those methods' own minima or saddles.", "search_for_poses": "Poses of the whole molecule were proposed by the learned potential PET-MAD-S 1.6.0 and another learned potential, from 208 starts and by brief heating. DFT relaxed 6 of the lowest. The bound state is the lowest that stayed whole, of those and of the reactions' own starts, and a lower one may exist.", "search_for_reactions": "The sorts of reaction were chosen by rule, from the molecule's groups and the face's sites. Each was searched with the potential PET-MAD (PET-MAD-S 1.6, learned from r²SCAN without spin), with D3(BJ) added, from many docked starts at a few sites of each kind and from the lowest poses, by climbing from half-made bonds and by driving them. A second search with a learned potential proposed further paths. DFT followed the likeliest paths of the likeliest sorts, going by their tops and by how firmly their products are held. A product is its own path's, and a lower one may lie at another site. A saddle has a negative curvature in DFT, and was followed down on both sides. No barrier was searched for between the gas, the bound state and a path's own start. A lower path, or another reaction altogether, may exist.", "warnings": "The optimiser's points go through the program's interface for dynamics, which can warn of a trajectory's energy whenever the search jumps to an unrelated structure. A real change of electronic state at a given structure shows against its single point, and is then listed as a doubt.", "states": "All of these are r²SCAN+rVV10's, unless a key names another method. An atom's number is its place in the cell, and a bonded neighbour is any atom within about 1.3 times the sum of the covalent radii, which at a saddle can be a mere contact. Energies count from the surface before the step, with any arriving gas far away. An imaginary wavenumber is from DFT's curvature along a direction that the optimiser's model gave, so its size is a lower limit. Bader's charges are left out where their basins were doubtful, and on a slab with covalent bonds between like atoms, where their signs can mislead. Löwdin's are on another scale, and are too positive by the electrons that their orbitals miss, as their mean shows. A slab's gap and edges are those of the whole thin slab at its k-points, surface states and underside included, so they aren't the material's own. Those points omit Γ, so they can overstate even the slab's gap, and serve only to compare states. Where a molecule has no bound empty level, its LUMO is a state of its box. The dipole is the whole cell's, and is positive where its positive end is on top. Lists of vibrations hold the other atoms still, and so can give a smaller imaginary one. Positions are those of the molecule and the atoms that hold it, with the vacuum along +z."}, "known_errors": ["This method's transition states missed our check against measurements: r²SCAN+rVV10 put 18 of 19, mostly of small molecules on silicon and metals, lower against the gas than experiments do, and was off by 0.38 eV on average (76% of their mean size, or 3.7 decades in a rate at 250 °C), and rev-vdW-DF2 by 0.30 eV (59%). A second check judged r²SCAN+rVV10's mean errors by pass marks that we fixed beforehand. Its measurements are mostly of small molecules, and its desorptions mostly of weakly bound ones, near 200 K. The 55 free-energy barriers to desorption from metals were 22% off, mostly too high, which passes, but is no better than guessing one value for all (rev-vdW-DF2 was 30% off, mostly too low, and misses). Without Au and Ag r²SCAN+rVV10's error is 32%, which would miss. The 31 on bare oxides and graphite were 18% off, which passes (rev-vdW-DF2 was 29% off, and misses). The 20 prefactors of desorption were 1.5 decades off, mostly too high, which only just passes, but is no better than guessing one value for all. The 16 free-energy barriers to a first reaction on metals were 26% off, mostly too low, which misses (rev-vdW-DF2 was 26% off, mostly too low, and misses). The 14 free-energy barriers to a layer's decomposition on metals were 51% off, mostly too high, which misses, and is no better than guessing one value for all (rev-vdW-DF2 was 50% off, and misses). The worst was four times too high, in a perfect layer that left its fragments no free site, and 3 more layers gave no value. The 10 chances that a precursor reacts at a collision were 4.2 decades off, too high in 8, which misses, and is no better than guessing one value for all (rev-vdW-DF2 was 4.0 decades off, too high in 8, and misses). About half of those references are our estimates from the dose that saturates a face, whereas the calculation is for its best site. The 12 chances that H₂ or CH₄ reacts at a collision with a metal were 1.6 decades off, too high in 12, which passes (rev-vdW-DF2 was 1.0 decades off, too high in 10, and passes). The 43 full layers' densities were 27% off, which misses. On metals the outcome was right for 42 of 43 molecules that react on heating, and 18 of 27 that leave whole, which misses. Another 5 of its slowest cases hadn't ended. No rate was checked for a precursor of Mo, Ru or Hf, on a native oxide, or for any precursor on a layer.", "In r²SCAN+rVV10, 39 bound states moved by 0.02 eV on average (1% of the binding), and by 0.2 eV at most. The tops of 34 fastest reactions moved by 0.11 eV (11% of the barrier): four were lower by 0.1 to 0.5 eV, and three were higher, the worst by 0.8 and 1.2 eV. Once a slower reaction's top fell by 0.5 eV, which made it the fastest. Both searches share their potentials and their rules for sites, so they can miss the same path.", "Outside the rates, energies are electronic ones, extrapolated to no smearing, with no zero-point, thermal or entropy terms and no spin–orbit coupling. They hold for this slab and coverage, and the slab's size wasn't varied for this case.", "The face is one ideal slab, without steps, defects or impurities other than any that its description names, and it carries one such molecule in each cell.", "These are calculated steps on ideal slabs, and no forecast of whether or where a film grows, even where the methods agree. A rule that we built on such steps called 22 of 50 published cases of selective deposition rightly (44%), where always saying “no selectivity” gets 25."], "doubts": ["The alloy is one random arrangement, with each layer half Ge and every dimer Si–Ge, whereas Ge gathers at a real face."], "binding": {"value": {"quantity": "adsorption energy, which is negative where it binds. With its sign turned it's the barrier to desorption, if none lies in the way of adsorption", "eV": {"r²SCAN+rVV10": -0.25, "HSE06-D3(BJ)": -0.31, "optB88-vdW": -0.33, "rev-vdW-DF2": -0.23, "ωB97M-V": -0.28}, "agreement": "The slab's 5 methods with dispersion agree on the sign, and span 0.10 eV, or 40% of r²SCAN+rVV10's value."}, "relaxed_poses_above_the_lowest_in_r²SCAN+rVV10_eV": "0.00, 0.01, 0.01, 0.01, 0.01, 0.02. These are the relaxations' own energies, before any search for a lower magnetic state.", "held_by": "no bond or hydrogen bond, going by distances", "shortest_distances_Å": {"its Si to the face's Cl": 3.67}, "states": {"the surface alone": {"bonded_neighbours_Å": {"Cl73": "Si49 2.05", "Cl80": "Ge56 2.16"}, "loewdin_charges_e": {"Cl73": -0.17, "Cl80": -0.22, "mean of all atoms": 0.04}, "gap_eV": {"r²SCAN+rVV10": 1.48, "HSE06-D3(BJ)": 1.89}, "band_edges_from_the_vacuum_eV": {"r²SCAN+rVV10": {"highest_filled": -6.31, "lowest_empty": -4.83}, "HSE06-D3(BJ)": {"highest_filled": -6.61, "lowest_empty": -4.71}}, "dipole_e_Å": -0.9}, "the free molecule": {"bonded_neighbours_Å": {"Si81": "H83 1.47, H82 1.47, Cl84 2.04, Cl85 2.04", "Cl84": "Si81 2.04", "Cl85": "Si81 2.04"}, "loewdin_charges_e": {"Si81": 0.97, "Cl84": -0.24, "Cl85": -0.24, "mean of all atoms": 0.07}, "homo_lumo_gap_eV": {"r²SCAN+rVV10": 7.38, "HSE06-D3(BJ)": 8.02}}, "the bound molecule": {"bonded_neighbours_Å": {"Cl73": "Si49 2.04", "Cl80": "Ge56 2.16", "Si81": "H83 1.47, H82 1.47, Cl84 2.04, Cl85 2.04", "Cl84": "Si81 2.04", "Cl85": "Si81 2.04"}, "loewdin_charges_e": {"Cl73": -0.16, "Cl80": -0.22, "Si81": 0.95, "Cl84": -0.23, "Cl85": -0.24, "mean of all atoms": 0.04}, "gap_eV": {"r²SCAN+rVV10": 1.48, "HSE06-D3(BJ)": 1.89}, "dipole_e_Å": -0.76}}, "vibrations": {"method": "r²SCAN+rVV10, harmonic, with imaginary wavenumbers written as negative", "moving_atoms": "H2Cl2Si", "zero_point_energy_less_the_reactants_eV": 0.01, "wavenumbers_per_cm": [2277, 2264, 956, 866, 712, 596, 577, 519, 187, 67, 47, 38, 31, 26, 16]}, "positions_Å": "Si49 6.04 5.10 15.12; Ge56 3.26 2.18 15.10; Cl73 5.54 5.65 17.02; Cl80 2.65 2.69 17.11; Si81 3.63 3.70 20.50; H82 3.83 3.97 21.94; H83 2.63 2.65 20.26; Cl84 5.41 3.10 19.71; Cl85 2.99 5.42 19.62"}, "reactions": [{"sort": "a swap of its H for the face's Cl", "equation": "Cl* + SiH₂Cl₂ → H* + SiHCl₃", "reacting_bonds": {"where_the_path's_search_began": "in place of a Cl atom bonded to one Ge", "bonds_to_form": ["Si81–Cl80", "H83–Ge56"], "bonds_to_break": ["Si81–H83"], "bonds_free_to_break_or_stay": ["Cl80–Ge56"]}, "outcome": "One saddle was found on the path.", "values": [{"quantity": "barrier, from the bound molecule to the highest saddle", "eV": {"r²SCAN+rVV10": 1.38, "HSE06-D3(BJ)": 1.33, "optB88-vdW": 1.29, "rev-vdW-DF2": 1.27, "ωB97M-V": 1.4}, "agreement": "The slab's 5 methods with dispersion span 0.13 eV, or 9% of r²SCAN+rVV10's value."}, {"quantity": "energy of the highest saddle, from the reactants apart", "eV": {"r²SCAN+rVV10": 1.13, "HSE06-D3(BJ)": 1.02, "optB88-vdW": 0.95, "rev-vdW-DF2": 1.04, "ωB97M-V": 1.12}, "agreement": "The slab's 5 methods with dispersion agree on the sign, and span 0.18 eV, or 16% of r²SCAN+rVV10's value."}, {"quantity": "reaction energy with all the products on the surface, from the reactants apart", "eV": {"r²SCAN+rVV10": -0.62, "HSE06-D3(BJ)": -0.67, "optB88-vdW": -0.62, "rev-vdW-DF2": -0.53, "ωB97M-V": -0.69}, "agreement": "The slab's 5 methods with dispersion agree on the sign, and span 0.16 eV, or 26% of r²SCAN+rVV10's value."}, {"quantity": "reaction energy with the by-product in the gas, from the reactants apart", "eV": {"r²SCAN+rVV10": -0.32, "HSE06-D3(BJ)": -0.25, "optB88-vdW": -0.2, "rev-vdW-DF2": -0.25, "ωB97M-V": -0.33}, "agreement": "The slab's 5 methods with dispersion agree on the sign, and span 0.13 eV, or 41% of r²SCAN+rVV10's value."}, {"quantity": "desorption energy of the by-product, which includes the surface's relaxation afterwards, with no barrier searched for", "eV": {"r²SCAN+rVV10": 0.3, "HSE06-D3(BJ)": 0.42, "optB88-vdW": 0.43, "rev-vdW-DF2": 0.28, "ωB97M-V": 0.36}, "agreement": "The slab's 5 methods with dispersion agree on the sign, and span 0.15 eV, or 50% of r²SCAN+rVV10's value."}], "states": [{"state": "the path's start", "is": "a minimum", "energy_eV": -0.24, "lengths_Å": {"Si81–Cl80": 3.5, "H83–Ge56": 3.8, "Si81–H83": 1.47, "Cl80–Ge56": 2.17}, "bonded_neighbours_Å": {"Ge56": "Cl80 2.17, Si48 2.41, Si51 2.47, Ge41 2.44", "Cl80": "Ge56 2.17", "Si81": "H83 1.47, H82 1.47, Cl84 2.04, Cl85 2.04", "H83": "Si81 1.47"}, "loewdin_charges_e": {"Ge56": 0.27, "Cl80": -0.21, "Si81": 0.94, "H83": -0.11, "mean of all atoms": 0.04}, "gap_eV": {"r²SCAN+rVV10": 1.47, "HSE06-D3(BJ)": 1.89}, "dipole_e_Å": -1.09}, {"state": "the saddle", "is": "a saddle", "energy_eV": 1.13, "lengths_Å": {"Si81–Cl80": 2.63, "H83–Ge56": 1.76, "Si81–H83": 1.6, "Cl80–Ge56": 2.85}, "angles_deg": {"H83–Si81–Cl80": 73, "Ge56–Cl80–Si81": 70, "Si81–H83–Ge56": 139, "Cl80–Ge56–H83": 65}, "imaginary_wavenumber_per_cm": 97, "bonded_neighbours_Å": {"Ge56": "H83 1.76, Si48 2.38, Si51 2.46, Ge41 2.43", "Cl80": "Si81 2.63", "Si81": "H82 1.46, H83 1.60, Cl84 2.02, Cl85 2.06, Cl80 2.63", "H83": "Si81 1.60, Ge56 1.76"}, "loewdin_charges_e": {"Ge56": 0.24, "Cl80": -0.45, "Si81": 1.0, "H83": -0.1, "mean of all atoms": 0.04}, "gap_eV": {"r²SCAN+rVV10": 1.35, "HSE06-D3(BJ)": 1.79}, "dipole_e_Å": -0.83}, {"state": "the path's end", "is": "a minimum", "energy_eV": -0.62, "lengths_Å": {"Si81–Cl80": 2.03, "H83–Ge56": 1.53, "Si81–H83": 2.98, "Cl80–Ge56": 4.89}, "bonded_neighbours_Å": {"Ge56": "H83 1.53, Si48 2.40, Si51 2.45, Ge41 2.44", "Cl80": "Si81 2.03", "Si81": "H82 1.47, Cl84 2.03, Cl80 2.03, Cl85 2.03", "H83": "Ge56 1.53"}, "loewdin_charges_e": {"Ge56": 0.06, "Cl80": -0.21, "Si81": 1.05, "H83": 0.0, "mean of all atoms": 0.04}, "gap_eV": {"r²SCAN+rVV10": 1.49, "HSE06-D3(BJ)": 1.91}, "dipole_e_Å": -0.88}, {"state": "the surface after the step", "is": "a minimum", "lengths_Å": {"H83–Ge56": 1.53}, "bonded_neighbours_Å": {"Ge56": "H83 1.53, Si48 2.40, Si51 2.45, Ge41 2.44", "H83": "Ge56 1.53"}, "loewdin_charges_e": {"Ge56": 0.06, "H83": 0.02, "mean of all atoms": 0.04}, "gap_eV": {"r²SCAN+rVV10": 1.49, "HSE06-D3(BJ)": 1.9}, "band_edges_from_the_vacuum_eV": {"r²SCAN+rVV10": {"highest_filled": -6.18, "lowest_empty": -4.69}, "HSE06-D3(BJ)": {"highest_filled": -6.46, "lowest_empty": -4.56}}, "dipole_e_Å": -0.8}, {"state": "the leaving gas", "is": "a molecule of SiHCl₃", "lengths_Å": {"Si81–Cl80": 2.03}, "bonded_neighbours_Å": {"Cl80": "Si81 2.03", "Si81": "H82 1.47, Cl85 2.03, Cl84 2.03, Cl80 2.03"}, "loewdin_charges_e": {"Cl80": -0.22, "Si81": 1.09, "mean of all atoms": 0.07}, "homo_lumo_gap_eV": {"r²SCAN+rVV10": 7.45, "HSE06-D3(BJ)": 8.21}}], "vibrations_at_its_top": {"method": "r²SCAN+rVV10, harmonic, with imaginary wavenumbers written as negative", "moving_atoms": "H2Cl3Si", "zero_point_energy_less_the_reactants_eV": -0.01, "wavenumbers_per_cm": [2315, 1605, 1024, 861, 725, 643, 571, 481, 228, 204, 178, 136, 87, 67, 57, 47, 34, -88]}, "positions_Å": {"the saddle": "Ge41 4.24 4.13 13.95; Si48 1.43 1.29 13.80; Si51 5.07 0.40 15.11; Ge56 3.32 2.13 14.97; Cl80 1.03 3.58 15.84; Si81 2.73 3.33 17.83; H82 2.88 4.74 17.48; H83 3.12 2.24 16.72; Cl84 1.19 2.77 19.00; Cl85 4.43 2.88 18.91", "the surface after the step": "Ge41 4.20 4.07 13.94; Si48 1.46 1.30 13.82; Si51 4.99 0.47 15.12; Ge56 3.24 2.19 15.17; H83 2.83 2.53 16.60"}}, {"sort": "scission of its Si–Cl bond", "equation": "SiH₂Cl₂ → SiH₂Cl* + Cl*, opening one of the face's Si–Ge bonds", "reacting_bonds": {"where_the_path's_search_began": "with the molecule's Si brought to a Ge atom bonded to one Cl and three Si, and its Cl to a Si atom bonded to one Cl and three Ge, across the bond between those", "bonds_to_form": ["Si81–Ge50", "Cl85–Si53"], "bonds_to_break": ["Si81–Cl85", "Ge50–Si53"]}, "outcome": "One saddle was found on the path. Another proposed path has a saddle 0.20 eV lower in r²SCAN+rVV10, but was passed over, as its product was poorer or its other stages higher or not found.", "values": [{"quantity": "barrier, from the bound molecule to the highest saddle", "eV": {"r²SCAN+rVV10": 2.4, "HSE06-D3(BJ)": 2.35, "optB88-vdW": 2.26, "rev-vdW-DF2": 2.22, "ωB97M-V": 2.37}, "agreement": "The slab's 5 methods with dispersion span 0.18 eV, or 7% of r²SCAN+rVV10's value."}, {"quantity": "energy of the highest saddle, from the reactants apart", "eV": {"r²SCAN+rVV10": 2.15, "HSE06-D3(BJ)": 2.04, "optB88-vdW": 1.92, "rev-vdW-DF2": 1.99, "ωB97M-V": 2.09}, "agreement": "The slab's 5 methods with dispersion agree on the sign, and span 0.23 eV, or 11% of r²SCAN+rVV10's value."}, {"quantity": "reaction energy with all the products on the surface, from the reactants apart", "eV": {"r²SCAN+rVV10": 1.27, "HSE06-D3(BJ)": 1.15, "optB88-vdW": 1.04, "rev-vdW-DF2": 1.15, "ωB97M-V": 1.13}, "agreement": "The slab's 5 methods with dispersion agree on the sign, and span 0.23 eV, or 18% of r²SCAN+rVV10's value."}], "states": [{"state": "the saddle", "is": "a saddle", "energy_eV": 2.15, "lengths_Å": {"Si81–Ge50": 2.6, "Cl85–Si53": 2.2, "Si81–Cl85": 2.35, "Ge50–Si53": 3.5}, "angles_deg": {"Cl85–Si81–Ge50": 86, "Si53–Ge50–Si81": 81, "Si81–Cl85–Si53": 124, "Ge50–Si53–Cl85": 68}, "imaginary_wavenumber_per_cm": 89, "bonded_neighbours_Å": {"Ge50": "Cl74 2.24, Si47 2.39, Si42 2.45, Si81 2.60", "Si53": "Cl77 2.04, Cl85 2.20, Ge45 2.38, Ge46 2.39", "Si81": "H82 1.47, H83 1.47, Cl84 2.09, Cl85 2.35, Ge50 2.60", "Cl85": "Si53 2.20, Si81 2.35"}, "loewdin_charges_e": {"Ge50": 0.05, "Si53": 0.61, "Si81": 0.77, "Cl85": -0.05, "mean of all atoms": 0.04}, "gap_eV": {"r²SCAN+rVV10": 1.52, "HSE06-D3(BJ)": 1.93}, "dipole_e_Å": -0.87}, {"state": "the path's end", "is": "a minimum", "energy_eV": 1.27, "lengths_Å": {"Si81–Ge50": 2.44, "Cl85–Si53": 2.06, "Si81–Cl85": 3.19, "Ge50–Si53": 4.1}, "bonded_neighbours_Å": {"Ge50": "Cl74 2.40, Si47 2.43, Si81 2.44, Si42 2.54", "Si53": "Cl77 2.03, Cl85 2.06, Ge46 2.35, Ge45 2.35", "Si81": "H83 1.47, H82 1.47, Cl84 2.05, Ge50 2.44", "Cl85": "Si53 2.06"}, "loewdin_charges_e": {"Ge50": 0.2, "Si53": 0.68, "Si81": 0.69, "Cl85": -0.14, "mean of all atoms": 0.04}, "gap_eV": {"r²SCAN+rVV10": 1.47, "HSE06-D3(BJ)": 1.88}, "dipole_e_Å": -0.75}]}], "rates": {"about": "Rates are by transition-state theory, from each named method's energies on r²SCAN+rVV10's structures, with a value for each temperature. The spread is the range of the methods' logarithms. rev-vdW-DF2 and optB88-vdW are close kin, so their agreement shows little. Gases are ideal, with their translation, rigid rotation, symmetry number and spin. Calculated vibrations are r²SCAN+rVV10's harmonic ones, of the whole molecule and of the surface's light atoms that it engages. A small imaginary one counts as real, and any under 50 cm⁻¹ is raised to that. Estimated vibrations come from a rule of ours, which turns a gas's rigid motions into soft vibrations and is fitted to calculated ones, so their prefactors are only typical ones. On 919 calculated states, most of them outside that fit, it misses the free energy's thermal part by 12% on average (about 13-fold in a rate at 280 °C), and by far more with bulky ligands, so it's shifted to match a like calculated state where there is one. Every site is taken to cover 0.2 nm², to match the calculated one, to ignore its neighbours and to trap each molecule that strikes it while it's empty. Desorption follows from that by detailed balance. “At once” marks a constant over kT/h, about 10¹³ s⁻¹, where this theory fails and no spread is given. A reaction's rate is how fast an unreacted site is converted for good, if that were its only reaction. A product can fall back until its by-product leaves, or until a further step uses it up, which is assumed to take a second. Only the time that a site spends unreacted is counted, so a rate can exceed that step's. The rate includes the wait for a molecule, so it can't exceed the collisions, and methods that all reach that limit may still differ on the barrier. Tunnelling, other conformers and a weakly bound molecule's free gliding are left out, so the spread isn't the whole error. These are single steps on an ideal face, and not rates of growth.", "celsius": [150, 250, 350, 450], "gas_pressure_Pa": 10, "log10_collisions_with_a_site_per_second": [4.4, 4.4, 4.3, 4.3], "the_whole_molecule": {"vibrations": "calculated", "entropy_of_adsorption_J_per_mol_K_at_250_C_and_1_bar": -141, "desorption": {"log10_rate_constant_per_second": {"r²SCAN+rVV10": ["at once", "at once", "at once", "at once"], "rev-vdW-DF2": ["at once", "at once", "at once", "at once"], "optB88-vdW": [12.9, "at once", "at once", "at once"], "HSE06-D3(BJ)": ["at once", "at once", "at once", "at once"], "ωB97M-V": ["at once", "at once", "at once", "at once"]}}, "log10_share_of_sites_taken_if_it_did_not_react": {"r²SCAN+rVV10": [-9.4, -9.8, -10.0, -10.2], "rev-vdW-DF2": [-9.7, -10.1, -10.3, -10.4], "optB88-vdW": [-8.4, -9.0, -9.4, -9.6], "HSE06-D3(BJ)": [-8.7, -9.3, -9.6, -9.8], "ωB97M-V": [-9.1, -9.5, -9.8, -10.0], "spread": [1.3, 1.1, 0.9, 0.8]}}, "reactions": [{"equation": "Cl* + SiH₂Cl₂ → H* + SiHCl₃", "vibrations": "calculated", "over_its_transition_state_from_the_bound_molecule": {"log10_prefactor_per_second_at_250_C": 11.4, "arrhenius_activation_energy_eV_at_250_C": {"r²SCAN+rVV10": 1.34, "rev-vdW-DF2": 1.23, "optB88-vdW": 1.25, "HSE06-D3(BJ)": 1.3, "ωB97M-V": 1.37}, "log10_rate_constant_per_second": {"r²SCAN+rVV10": [-4.6, -1.5, 0.5, 2.0], "rev-vdW-DF2": [-3.3, -0.5, 1.4, 2.8], "optB88-vdW": [-3.5, -0.7, 1.3, 2.7], "HSE06-D3(BJ)": [-4.0, -1.1, 0.9, 2.4], "ωB97M-V": [-4.9, -1.8, 0.3, 1.9], "spread": [1.6, 1.3, 1.1, 0.9]}}, "log10_reverse_rate_constant_per_second": {"r²SCAN+rVV10": [-8.4, -4.5, -1.8, 0.2], "rev-vdW-DF2": [-6.3, -2.8, -0.4, 1.4], "optB88-vdW": [-6.3, -2.8, -0.4, 1.4], "HSE06-D3(BJ)": [-7.7, -3.9, -1.3, 0.6], "ωB97M-V": [-9.2, -5.1, -2.3, -0.3], "spread": [2.9, 2.3, 1.9, 1.7]}, "desorption_of_its_by_product": {"log10_rate_constant_per_second": {"r²SCAN+rVV10": ["at once", "at once", "at once", "at once"], "rev-vdW-DF2": ["at once", "at once", "at once", "at once"], "optB88-vdW": [12.2, 12.9, "at once", "at once"], "HSE06-D3(BJ)": [12.3, 13.0, "at once", "at once"], "ωB97M-V": ["at once", "at once", "at once", "at once"]}}, "log10_chance_that_a_colliding_molecule_reacts_before_it_leaves": {"r²SCAN+rVV10": [-18.4, -15.7, -13.8, -12.4], "rev-vdW-DF2": [-17.4, -14.9, -13.1, -11.9], "optB88-vdW": [-16.4, -14.0, -12.4, -11.2], "HSE06-D3(BJ)": [-17.2, -14.7, -13.0, -11.7], "ωB97M-V": [-18.4, -15.7, -13.8, -12.4], "spread": [2.0, 1.7, 1.4, 1.2]}, "log10_rate_per_site_per_second_if_it_were_the_only_reaction": {"r²SCAN+rVV10": [-14.0, -11.4, -9.5, -8.2], "rev-vdW-DF2": [-13.0, -10.5, -8.8, -7.6], "optB88-vdW": [-12.0, -9.7, -8.1, -6.9], "HSE06-D3(BJ)": [-12.8, -10.3, -8.7, -7.4], "ωB97M-V": [-14.0, -11.3, -9.5, -8.1], "spread": [2.0, 1.7, 1.4, 1.3]}}, {"equation": "SiH₂Cl₂ → SiH₂Cl* + Cl*, opening one of the face's Si–Ge bonds", "note": "By r²SCAN+rVV10 at 150 °C its product mostly falls back, so its rate rests on the assumed further step, and would be higher if that is quicker.", "vibrations": "calculated and estimated", "over_its_transition_state_from_the_bound_molecule": {"log10_prefactor_per_second_at_250_C": 11.4, "log10_rate_constant_per_second": {"r²SCAN+rVV10": [-16.8, -11.4, -7.8, -5.1], "rev-vdW-DF2": [-14.6, -9.7, -6.3, -3.8], "optB88-vdW": [-15.1, -10.0, -6.6, -4.1], "HSE06-D3(BJ)": [-16.1, -10.9, -7.3, -4.7], "ωB97M-V": [-16.4, -11.1, -7.5, -4.9], "spread": [2.2, 1.7, 1.5, 1.3]}}, "log10_rate_per_site_per_second_if_it_were_the_only_reaction": {"r²SCAN+rVV10": [-28.4, -25.5, -23.5, -22.0], "rev-vdW-DF2": [-27.0, -24.3, -22.5, -21.2], "optB88-vdW": [-25.6, -23.2, -21.6, -20.4], "HSE06-D3(BJ)": [-27.0, -24.3, -22.5, -21.2], "ωB97M-V": [-26.8, -24.2, -22.4, -21.1], "spread": [2.8, 2.3, 1.9, 1.6]}}]}, "run_times": ["placing of the adsorbate's starts, by geometry alone: 2 s on 4 vCPUs (Intel Xeon).", "relaxations with a learned potential, and not DFT, 2 runs (85 atoms): 1 to 22 s each on one shared H100.", "anneals by molecular dynamics, and relaxations with a learned potential, and not DFT, 3 runs (80 to 85 atoms): 31 to 39 s each on one shared H100.", "search for poses with the learned potential PET-MAD-S 1.6.0 and D3 (85 atoms): 758 s on 16 vCPUs (AMD EPYC).", "r²SCAN+rVV10 relaxation, with the learned potential PET-MAD choosing the steps, 11 runs (80 to 85 atoms): 44 to 237 s each on 16 vCPUs (AMD EPYC, Intel Xeon).", "r²SCAN+rVV10 single point, with a search for lower electronic states, 12 runs (80 to 85 atoms): 78 to 403 s each on 16 vCPUs (AMD EPYC, Intel Xeon).", "r²SCAN+rVV10 relaxation of a molecule in the DFT code, with the learned potential PET-MAD choosing the steps, 2 runs (5 atoms): 17 s each on 8 vCPUs (AMD EPYC).", "r²SCAN+rVV10 single point of a molecule in the DFT code, with a search for lower electronic states, 2 runs (5 atoms): 15 to 19 s each on 8 vCPUs (AMD EPYC).", "search for the step's paths with the learned potential PET-MAD and D3(BJ), 2 runs (85 atoms): 2,387 to 3,246 s each on 16 vCPUs (AMD EPYC).", "first guesses at the step's saddles with the learned potential PET-MAD and D3(BJ), 2 runs (85 atoms): 158 to 214 s each on 16 vCPUs (AMD EPYC, Intel Xeon).", "searches for saddles and their ends with a learned potential, and not DFT, 6 runs (85 atoms): 15 to 221 s each on one shared H100.", "turning groups about their bonds, with no energies, 2 runs: 2 to 3 s each on 4 vCPUs (AMD EPYC).", "checks of the proposed structures with the learned potential PET-MAD and D3(BJ), 2 runs (85 atoms): 53 to 56 s each on 8 vCPUs (AMD EPYC, Intel Xeon).", "r²SCAN+rVV10 search for saddles and their ends in the DFT code, with the learned potential PET-MAD choosing the steps, 2 runs (85 atoms): 1,845 to 4,767 s each on 32 vCPUs (Intel Xeon).", "rev-vdW-DF2 single point of a molecule in the DFT code, with a search for lower electronic states, 2 runs (5 atoms): 15 to 33 s each on 8 vCPUs (AMD EPYC, Intel Xeon).", "optB88-vdW single point of a molecule in the DFT code, with a search for lower electronic states, 2 runs (5 atoms): 13 to 14 s each on 8 vCPUs (AMD EPYC).", "HSE06-D3(BJ) single point of a molecule in the DFT code, with a search for lower electronic states, 2 runs (5 atoms): 16 to 17 s each on 8 vCPUs (AMD EPYC).", "ωB97M-V single point of a molecule in the DFT code, with a search for lower electronic states, 2 runs (5 atoms): 41 to 55 s each on 8 vCPUs (AMD EPYC).", "rev-vdW-DF2 single point, with a search for lower electronic states, 2 runs (80 to 85 atoms): 57 to 119 s each on 16 vCPUs (AMD EPYC, Intel Xeon).", "optB88-vdW single point, with a search for lower electronic states, 2 runs (80 to 85 atoms): 60 to 64 s each on 16 vCPUs (AMD EPYC).", "HSE06-D3(BJ) single point, with a search for lower electronic states, 2 runs (80 to 85 atoms): 371 to 842 s each on 16 vCPUs (AMD EPYC, Intel Xeon).", "ωB97M-V single point, with a search for lower electronic states, 2 runs (80 to 85 atoms): 1,975 to 2,947 s each on 16 vCPUs (AMD EPYC, Intel Xeon).", "rev-vdW-DF2 single points on 4 structures in the DFT code, with a search for lower electronic states (85 atoms): 917 s on 16 vCPUs (Intel Xeon).", "optB88-vdW single points on 4 structures in the DFT code, with a search for lower electronic states (85 atoms): 550 s on 16 vCPUs (Intel Xeon).", "HSE06-D3(BJ) single points on 4 structures in the DFT code, with a search for lower electronic states (85 atoms): 4,166 s on 16 vCPUs (Intel Xeon).", "ωB97M-V single points on 4 structures in the DFT code, with a search for lower electronic states (85 atoms): 19,881 s on 16 vCPUs (Intel Xeon).", "rev-vdW-DF2 single points on 3 structures in the DFT code, with a search for lower electronic states (85 atoms): 298 s on 16 vCPUs (Intel Xeon).", "optB88-vdW single points on 3 structures in the DFT code, with a search for lower electronic states (85 atoms): 204 s on 16 vCPUs (AMD EPYC).", "HSE06-D3(BJ) single points on 3 structures in the DFT code, with a search for lower electronic states (85 atoms): 1,634 s on 16 vCPUs (AMD EPYC).", "ωB97M-V single points on 3 structures in the DFT code, with a search for lower electronic states (85 atoms): 6,566 s on 16 vCPUs (AMD EPYC).", "r²SCAN+rVV10 force constants by finite differences in the DFT code, 5 runs (80 to 85 atoms): 173 to 1,445 s each on 16 vCPUs (AMD EPYC, Intel Xeon).", "r²SCAN+rVV10 force constants by finite differences in the DFT code, 2 runs (5 atoms): 76 to 298 s each on 8 vCPUs (AMD EPYC, Intel Xeon)."]}